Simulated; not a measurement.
{"formula": "LiTl2IrCl6", "space_group": "P-3m1", "property": "refractive index and optical absorption", "method": {"name": "r²SCAN+rVV10 by independent particles, moved to HSE06's gap, without excitons, local fields, phonons or spin–orbit coupling", "program": "dft", "known_error": "In our tests on 54 crystals with direct gaps over 1.2 eV, it missed the refractive index measured below the gap by 3% on average, while Abbe numbers were about a quarter too high, and absorption near the edge was often only half the measured."}, "notes": ["If p, d or f levels of Tl and Ir form a band edge, spin–orbit coupling mixes them, which can brighten a weak or forbidden transition, though not one that parity forbids, and can shrink the spread between polarisations.", "If this gap lies between the filled and the empty d levels of Ir, excitations within that shell can absorb light far below it.", "The onsets share the error of HSE06's gap. We have no test on such crystals, and in our tests on nine compounds of Pd, Pt or Ir without moments, none an oxide, fluoride or chloride, HSE06 missed the measured gap by 0.3 eV on average, either way.", "In our tests on five halides of Tl or Pb, HSE06's gap with the coupling was 0.4 to 1.0 eV narrower than the measured one.", "The remaining notes are on the crystal's structure and ground state.", "In our tests on compounds of Rh, Ir, Pd, Pt or Au with oxygen or a halogen, the gap in r²SCAN+rVV10 was typically 30 to 50% narrower than HSE06's, which may itself be too wide.", "With spin–orbit coupling a gap in r²SCAN+rVV10 is usually too narrow, so it needn't be nearer the real one than the gap without."], "caution": "Some of these results are doubtful; see the notes after them.", "values": {"refractive_index_at_long_wavelengths": 2.04, "electronic_permittivity": 4.15, "refractive_index_at_589_nm": 2.09, "refractive_index_at_589_nm_by_polarisation": {"across c": 2.11, "along c": 2.07}, "birefringence_at_long_wavelengths": 0.03, "birefringence_at_589_nm": 0.034, "abbe_number": 25, "onset_of_direct_absorption_at_1_per_μm_eV": 3.48, "onset_above_band_gap_eV": 0.24, "onset_of_direct_absorption_at_10_per_μm_eV": 5.26, "direct_absorption_at_589_nm_per_μm": 0, "efficiency_of_an_ideal_solar_cell_0.5_μm_thick_by_direct_absorption_percent": 1.3}, "structure": {"cell": {"a": 6.827, "c": 5.9}, "sites": [["Li", "1a", 0, 0, 0], ["Tl", "2d", "1/3", "2/3", 0.2882], ["Ir", "1b", 0, 0, 0.5], ["Cl", "6i", 0.1627, 0.8373, 0.7301]], "relaxed_in": "r²SCAN+rVV10", "starting_structure": "a calculated one, made by putting other elements into a structure from the Materials Project or the Crystallography Open Database and relaxing it with the learned potential PET-OMat"}, "ground_state": {"method": "r²SCAN+rVV10", "program": "dft", "energy_above_hull_meV_per_atom": 0, "magnetic_order": "none"}, "notes_on_the_results": {"notes": ["Every transition is moved up by 1.13 eV, which makes the least direct gap 3.38 eV, as in HSE06. The band gap in HSE06 is 3.24 eV, and without phonons nothing is absorbed between the two.", "The transition across r²SCAN+rVV10's least direct gap, at L, is forbidden or nearly so: its Kane energy 2|p|²/m is under 0.01 eV. The first transition at that point whose mean Kane energy is 1 eV or more lies 2.28 eV higher.", "Some polarisation reaches 1 per μm at 3.42 eV, and at 3.51 eV all of them do, a spread of 0.09 eV. By axis, it is first reached at 3.51 eV across c and 3.42 eV along c.", "Up to 10 eV, the mean ε₂, smoothed by 0.1 eV, has peaks of 0.31 at 3.7 eV, 5.1 at 6.1 eV and 6.7 at 7.8 eV.", "Spin–orbit coupling, which is left out, narrows the least direct gap by 0.22 eV, and may move the onsets by as much."]}, "run_times": {"this_property": ["HSE06 single point (10 atoms, 48 k-points): 15 s on 16 vCPUs (Intel Xeon).", "r²SCAN+rVV10 single point with independent-particle optics (10 atoms, 80 k-points, 94 bands, k·p interpolation between the k-points): 39 s on 4 vCPUs (Intel Xeon).", "r²SCAN+rVV10 single point with independent-particle optics (10 atoms, 80 k-points, 1 k-point for the optics, 23 empty bands): 20 s on 4 vCPUs (Intel Xeon).", "Together these used 7.9 vCPU-minutes."]}}